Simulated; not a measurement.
{"formula": "SiO2", "space_group": "I-43m", "property": "band gap under pressure", "method": {"name": "r²SCAN, from cells of slightly less and more volume with the shape and atoms relaxed, at 0 K", "program": "dft", "known_error": "In our tests of r²SCAN on nine mostly stiff crystals without moments, the gap's dE/d ln V was on average 1.0 eV from the measured one and its dE/dP 7 meV per GPa, though a soft crystal's error per GPa can be many times that."}, "notes": ["The remaining notes are on the crystal's structure and ground state.", "The gap in r²SCAN is typically 20 to 30% too narrow, by our tests."], "caution": "Some of these results are doubtful; see the notes after them.", "values": {"gap_slope_with_pressure_meV_per_GPa": 135, "gap_slope_with_log_volume_eV": -2.68, "least_direct_gap_slope_with_log_volume_eV": null, "hydrostatic_bulk_modulus_GPa": 19.8}, "measured": ["Measured on SiO2 (amorphous): bulk modulus 38 GPa (293 K).", "Measured on SiO2 (amorphous, fused quartz): bulk modulus 36.5 GPa.", "Measured on SiO2 (amorphous, fused silica): bulk modulus 37 GPa (approximate value)."], "structure": {"cell": {"a": 8.774}, "sites": [["Si", "12d", 0.25, 0.5, 0], ["O", "24g", 0.1452, 0.1452, 0.4597]], "relaxed_in": "r²SCAN", "starting_structure": "a calculated one from the Materials Project"}, "ground_state": {"method": "r²SCAN", "program": "dft", "energy_above_hull_meV_per_atom": 16, "band_gap_eV": 6.52, "magnetic_order": "none"}, "notes_on_the_results": {"notes": ["With 2% less and more volume (steps of 0.02 in ln V), and the shape and atoms relaxed, the pressure changes by +0.42 and −0.38 GPa, which is a bulk modulus of 19.8 GPa.", "The r²SCAN gap changes by +53 meV when squeezed and by −54 meV when stretched, so dE/d ln V is −2.68 eV and dE/dP is 135.4 meV per GPa.", "The least direct gap changes by +110 meV when squeezed and by −131 meV when stretched. Those make no single slope. The squeezed side alone gives a dE/d ln V of −5.49 eV and the stretched side −6.53, and neither counts as a result.", "The remaining notes are on the crystal's structure and ground state.", "The crystal lies 16 meV per atom above another structure of this formula, a measured one (COD 9005017) in space group P3_221."]}, "run_times": {"this_property": ["r²SCAN relaxation in a fixed cell, 3 runs (18 atoms, 5×5×5 k-mesh): from 8 s (1 step) to 12 s (5 steps) on 16 vCPUs (AMD EPYC), summing to 29 s.", "r²SCAN single point with band energies, 3 runs (18 atoms, 3×3×3 k-mesh, bands at 9 k-points): 9 to 10 s each on 4 vCPUs (AMD EPYC), summing to 29 s.", "Together these used 9.7 vCPU-minutes."]}}